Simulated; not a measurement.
{"formula": "Cs2Mo3O10", "space_group": "C2/c", "property": "lattice thermal conductivity", "of": {"temperature_K": 600}, "method": {"name": "the phonons' Boltzmann equation with three-phonon, four-phonon and isotope scattering, and wave-like tunnelling between branches, on forces from r²SCAN", "program": "The DFT code, phono3py 4.13 and FourPhonon 1.3, with our own scripts for the force constants", "known_error": "In our tests near 300 K, some in PBEsol, crystals that were too anharmonic for this method or had imaginary modes came out at 0.3 to 4 times the measured value."}, "notes": ["An element's sites are numbered in the order in which the structure lists them.", "Wavevectors q are in the reciprocal axes of the conventional cell.", "The remaining notes are on the crystal's structure and ground state.", "In a wide-gap oxide of Ti, V, Nb, Ta, Mo or W, the gap in r²SCAN is typically 0 to 15% below the measured edge of absorption, by our tests."], "caution": "Some of these results are doubtful; see the notes after them.", "values": {"conductivity_W_per_m_K": null}, "structure": {"cell": {"a": 14.548, "b": 8.536, "c": 9.506, "beta": 97.03}, "sites": [["Cs", "8f", 0.178, 0.0775, 0.1616], ["Mo", "4e", 0, 0.7684, 0.25], ["Mo", "8f", 0.1051, 0.4339, 0.5249], ["O", "8f", 0.0238, 0.4312, 0.904], ["O", "8f", 0.0473, 0.1062, 0.88], ["O", "8f", 0.1159, 0.2934, 0.684], ["O", "8f", 0.1419, 0.3137, 0.3987], ["O", "8f", 0.1927, 0.4355, 0.0789]], "relaxed_in": "r²SCAN", "starting_structure": "a measured one from the Crystallography Open Database"}, "ground_state": {"method": "r²SCAN", "program": "dft", "energy_above_hull_meV_per_atom": 0, "magnetic_order": "none"}, "notes_on_the_results": {"notes": ["The conductivity isn't settled, since at 600 K the calculated widths of its phonons are on average 45.1% of their frequencies, counting none as over 100%, and we trust this perturbation theory only up to 8%. Without four-phonon scattering, whose calculated rates are unsure once they are so high, the mean width would be 9.6%. The fitted force constants give no imaginary phonon.", "The solution itself came to 0.81 W/(m K), as a mean over directions. That and the figures below may be far off, and count as no values. In our tests, crystals that were too anharmonic mostly came out at 0.4 to 0.9 times their measured conductivities, but CuI at 4 times. The force constants were fitted to the forces in 70 randomly displaced supercells, with Born charges found by perturbation theory with r²SCAN.", "By direction, the solution came to 0.71 W/(m K) along a, 0.82 along b and 0.88 along c.", "The heat capacity is 1.94 MJ/(m³ K). In displacements as large as classical thermal motion's, the cubic forces are 21% of the harmonic ones. The strongest bonds set that figure, which says little of a loosely held atom. Over all the modes, most of which carry little heat, the phonons' widths are on average 45.1% of their frequencies, and would be 9.6% without four-phonon scattering. Four-phonon collisions make 60% of the scattering of those that carry the heat.", "Half of the heat is carried by phonons below 236 cm⁻¹, and nine tenths below 703, in a spectrum that reaches 982 and whose widest gap runs from 771 to 902. Half is carried by free paths of over 0.24 nm, in modes that hold 2.2% of the heat capacity. Half is carried by phonons that are faster than 1.4 km/s, and half by those that live longer than 0.15 ps. These medians follow whichever modes still carry the heat, so more scattering can raise them.", "By frequency, in steps of 100 cm⁻¹ from zero, the shares of the heat are 45, 3, 6, 4, 5, 11, 16 and 7%, with 3% above 800. By branch, counted from the lowest at each wavevector, the first 6 carry 10, 13, 11, 1, 1 and 0%, and the other 84 together 64%.", "These are the 8 modes with the largest shares of the heat on this mesh of 210 wavevectors, each with its number of equivalent wavevectors, its frequency, speed and lifetime, and their joint share: branch 3 at q = (1/3, 0, 0), ×2, 20 cm⁻¹, 2.4 km/s, 1.3 ps, 3.3%; branch 3 at q = (0, 1/7, 0), ×2, 15 cm⁻¹, 2.6 km/s, 1.4 ps, 2.6%; branch 2 at q = (1/3, 0, 0), ×2, 15 cm⁻¹, 2.1 km/s, 1.2 ps, 2.4%; branch 3 at q = (1/3, 1/7, 0), ×4, 24 cm⁻¹, 2.1 km/s, 0.62 ps, 1.9%; branch 1 at q = (1/3, 0, 0), ×2, 8 cm⁻¹, 1.1 km/s, 3.3 ps, 1.9%; branch 2 at q = (0, 1/7, 1/5), ×4, 16 cm⁻¹, 1.8 km/s, 0.74 ps, 1.5%; branch 71 at q = (0, 1/7, 1/5), ×4, 611 cm⁻¹, 7.7 km/s, 0.06 ps, 1.3%; branch 1 at q = (1/3, 0, −1/5), ×2, 12 cm⁻¹, 1.4 km/s, 1.8 ps, 1.3%. The modes nearest Γ also stand for the longer waves that the mesh misses, so their shares, and those of the lowest frequencies, depend on the mesh. The four-phonon rates are sampled at random, so the lifetime and share of a mode that is scattered mostly that way can be far off.", "It would be 14% higher without four-phonon scattering, the same with one isotope of each element, and the same by relaxation times, which treat every collision as resisting the flow. Tunnelling between modes gives 96% of it, or 0.78 W/(m K), which is left out of the shares of the heat above. In grains of 100 nm, whose walls scatter every phonon, it is 0.81 W/(m K), or 100% as much. That includes 0.78 W/(m K) of tunnelling, which was calculated again with the walls' scattering added to the modes' widths. Of the heat in those grains, tunnelling aside, half is carried below 237 cm⁻¹ and nine tenths below 703, and the lowest three branches carry 33%. With tunnelling, the conductivity within such a grain is 0.71 W/(m K) along a, 0.82 along b and 0.88 along c. Tunnelling isn't calculated again for the mean values without four-phonon scattering and with one isotope of each element, but is held at 0.78 W/(m K).", "By the fitted force constants, the lowest optical mode at Γ is 34 cm⁻¹, with 73% of its kinetic energy on Cs, 17% on O and 10% on Mo; and the lowest mode of the waves that double the cell, at the zone-boundary point q = (1, 0, 0), is 20 cm⁻¹, moving the atoms mostly along b, with 49% of its kinetic energy on Mo (32% on Mo2 and 16% on Mo1), 26% on O and 25% on Cs. Under 40 cm⁻¹ the fit can be off by tens of cm⁻¹, and can hide a weak instability. A mode can be low because its atoms are heavy, so these shares needn't show which atom is held most loosely.", "At 600 K its phonons are strongly damped. Heat then also shifts their frequencies, which is left out, and can change the value by a third or more. The widths and the four-phonon share may be too high, and the conductivity too low, since the crystal has stiff bonds, with phonons up to 982 cm⁻¹, and where such bonds swing, as in a molecular ion, this method can overstate four-phonon scattering.", "A separate calculation of its harmonic spectrum, by frozen waves, found no imaginary mode at its own wavevectors."]}, "run_times": {"this_property": ["Drawing of randomly displaced supercells: 3 s on 4 vCPUs (AMD EPYC).", "r²SCAN single point, 72 runs: from 6 s (90 atoms, 2 k-points) to 47 s (150 atoms, 4 k-points) on 16 vCPUs (AMD EPYC), summing to 23 min.", "r²SCAN single point, 2 runs (90 atoms, 1 k-point): 24 s each on 4 vCPUs (AMD EPYC).", "r²SCAN DFPT permittivity and Born charges with their ground state (30 atoms, 18 k-points, further k-points of its own for the field's response): 14 s on 16 vCPUs (AMD EPYC).", "phono3py and FourPhonon, phonon Boltzmann transport with three-phonon scattering and randomly sampled four-phonon processes, after a fit of force constants to given forces (30 atoms, 210 three-phonon q-points): 10 min on 16 vCPUs (AMD EPYC).", "Together these used 9.1 vCPU-hours."]}}